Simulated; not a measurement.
{"kind": "the pinning of a ferroelectric domain wall by a point defect", "material": "Hf₀.₅Zr₀.₅O₂ (ordered, in planes that alternate along c)", "phase": "the polar orthorhombic phase (Pca2₁), with its long axis a, its polar and spacer layers of oxygen stacked along b, and its polar axis c. Its non-polar parent is taken as the cubic fluorite", "condition": "on its own relaxed lattice", "wall": "180° wall on (010), with the tetragonal pattern kept and the polar layers in register", "domains": "B is A under the operation (−a,b,−c) about a cation's site of the cubic fluorite. The tetragonal pattern is the oxygen columns' alternating shift along a.", "route": "As the wall moves, each oxygen stays within its own tetrahedron of cations.", "defect": "a vacancy of O, neutral", "site": "at (0.25, 0.75, 0.25) of the non-polar parent's cell. The oxygen's site has 3 cation neighbours in A and 3 in B", "method": "Plane-wave PAW DFT at 0 K, with no applied field and no zero-point energy, in our DFT code, whose builds are named with the runs below. The main method is r²SCAN+rVV10, on whose forces the structures were relaxed. The periodic cell has 216 sites and two walls, and is 45 Å long. Its vectors are held at the clean cell's, midway through a step. The defect repeats every 7.3 Å along the wall, one to 53 Å², and every energy is for that area. One wall was put at 4 places, 5.0 Å apart. At each, the defect began on its own site, wherever the switching had carried that, and its diffusion wasn't searched. Deep in a domain the defect lies 12.7 Å or more from either wall. Each time DFT relaxed it, the learned potential PET-MAD then relaxed 11 shaken copies, and DFT tried the lowest other forms that it found, and those from the wall's other places, if any. PET-MAD also relaxed up to 22 starts each time with one nearby oxygen moved by about 1 Å. DFT tried up to three low forms from those, and any like forms from the other places, short of a hop, which lowered none of the structures. Switching carries the defect along, and a wall that leaves it behind wasn't calculated. A wall's stated distance leaves out any slide or lean of under a fifth of a step. At its lowest place, the host's moves and any empty site count from a clean cell whose wall lies only about there, which can shift them by 0.1 Å or more. A climbing elastic band joins each place to the next. It began on the clean wall's path, and on another too where PET-MAD found a lower one from other orders of the moving rows. The values in r²SCAN, PBEsol, LDA and HSE06 are single points on the main method's structures, stretched to each one's own lattice, which tend to agree better than separate relaxations would. At this wall the LDA can favour the form halfway through a step, where it usually has no point. So its barriers, which count from a band's ends, can lie far under its highest climbs, as they did by 21 to 69% in three alloys that are rich in Zr. Our DFT code's energies are on a shifted 2×2×1 k-mesh, at a cutoff of 540 eV (510 in HSE06). Its search for lower electronic states was on for each of those points. They began as closed shells, and all of the main method's were also tested with spin.", "numerical_checks": "For 55 cases in AlN, GaN and ZnO, a cell of 1.5 or 2 times the area, with longer columns, changed 54 bindings by 0.012 eV on average (7% of their mean size, and 0.15 eV at most, though some under 0.04 eV rose by half or more), and one by 0.22 eV, or 46% (GaN's N vacancy with a charge of +3, which took another form in the wider cell). But the barrier through the defect, less the clean wall's, fell in 46 of the 47 that have one, on average by about 100% of its mean size, and in nine enough to change its sign. For three defects in PbTiO₃, at 2.25 times the area, those two changes were 27% and 87%. For six at HfO₂'s Pbca wall, at twice the area, they were 7% and 104%, and for a charged vacancy the second changed sign. At another of HfO₂'s (010) walls three bindings fell by 8 to 38%, most for a charged vacancy that had held the wall partway through a step. So barriers, and such bindings, hold only for the cell that is named. Other walls of fluorites, and the niobates, hadn't been compared so. In 16 cases VASP's bindings on the same structures differed by 4% on average. Three times as many shaken copies changed none of 15 defects in AlN, HfO₂ and PbTiO₃ by over 1 meV, but shakes can miss a lower form altogether. Only fluorites can have had such starts, and the method says if they did. ", "series": ["The 180° wall on (010), with the tetragonal pattern kept and the polar layers in register, moving so that each oxygen stays within its own tetrahedron of cations, in Hf₀.₅Zr₀.₅O₂ (ordered, in planes that alternate along c), on its own relaxed lattice, with a defect at (0.25, 0.75, 0.25) of the non-polar parent's cell, in a supercell of 216 sites, changing the defect", "The 180° wall on (010), with the tetragonal pattern kept and the polar layers in register, moving so that each oxygen stays within its own tetrahedron of cations, in Hf₀.₅Zr₀.₅O₂ (ordered, in planes that alternate along c), with a vacancy of O, neutral, at (0.25, 0.75, 0.25) of the non-polar parent's cell, changing the biaxial strain", "The 180° wall on (010), with the tetragonal pattern kept and the polar layers in register, moving so that each oxygen stays within its own tetrahedron of cations, with a vacancy of O, neutral, at (0.25, 0.75, 0.25) of the non-polar parent's cell, in a supercell of 216 sites, changing the crystal"], "lab_check": "No measured wall energy, barrier or binding energy was found for HfO₂ or ZrO₂, so these values are unchecked. Of the first twelve 180° walls calculated in Hf₀.₅Zr₀.₅O₂, the main method's lowest is the one that is locally Pbca, which is the one that has been imaged (PMC8814215). That is a weak test, since earlier calculations agree. A preprint's line scans find more La at two of HfO₂'s walls than in the domains (arXiv:2603.15041), and our mark, set beforehand, was that La paired with a vacancy binds by over 0.05 eV at more than half of the walls. It does so at four of the six that were calculated, one of them by only 0.07 eV, and the other two give no binding, since the vacancy hops. That too is weak, as it tests only a sign, and our rule for telling a hop was settled after those runs.", "frame": "The wall lies in the xy plane, with the domain A above it and B below, and a step moves it upwards, so that B grows. From the non-polar parent, A's cations are shifted against its anions towards +x, and B's towards −x, and at a 90° wall both towards +z as well. A row is a line of atoms along x.", "meanings": "The binding energy is how far the lowest of the wall's places lies below the defect deep in the domain that it prefers. It's about zero or negative for a defect that repels the wall. It's counted from the named site, and another may be far lower even in a domain. The highest climb is the largest rise from any place to a later one as the wall passes, where steps beyond those calculated are taken to have the clean barrier.", "binding_energy_eV": {"r²SCAN+rVV10": 0.074, "r²SCAN": 0.072, "PBEsol": 0.057, "LDA": 0.053, "HSE06": 0.079}, "energy_deep_in_B_less_that_deep_in_A_eV": {"r²SCAN+rVV10": -0.028, "r²SCAN": -0.026, "PBEsol": 0.012, "LDA": 0.007, "HSE06": -0.006}, "clean_wall's_barrier_eV": {"r²SCAN+rVV10": 0.141, "r²SCAN": 0.158, "PBEsol": 0.127, "LDA": 0.08, "HSE06": 0.145}, "barrier_of_the_step_through_the_defect_upwards_and_downwards_eV": {"r²SCAN+rVV10": [0.027, 0.055], "r²SCAN": [0.036, 0.058], "PBEsol": [0.052, 0.044], "LDA": [0.031, 0.037], "HSE06": [0.039, 0.041]}, "highest_climb_to_pass_the_defect_upwards_and_downwards_eV": {"r²SCAN+rVV10": [0.215, 0.243], "r²SCAN": [0.23, 0.256], "PBEsol": [0.195, 0.184], "LDA": [0.14, 0.133], "HSE06": [0.224, 0.23]}, "agreement": "The methods agree on the sign of the defect's binding energy to the wall, and span 33% of the largest value. The methods agree on the sign of the barrier of the step through the defect, as the mean of its two directions, less the clean wall's, and span 59% of the largest value. The methods agree on the sign of the highest climb to pass the defect, in the harder direction, less the clean wall's barrier, and span 41% of the largest value.", "as_the_wall_passes": {"states": ["defect deep in A", "wall 7.6 Å below the defect", "top of band 1", "wall 2.5 Å below the defect", "top of band 2", "wall 2.5 Å above the defect", "top of band 3", "wall 7.5 Å above the defect", "defect deep in B"], "energies_eV": {"r²SCAN+rVV10": [0.0, -0.003, 0.114, -0.075, -0.048, -0.102, 0.083, -0.032, -0.028], "r²SCAN": [0.0, -0.003, 0.127, -0.076, -0.04, -0.098, 0.097, -0.03, -0.026], "PBEsol": [0.0, 0.0, 0.111, -0.057, -0.005, -0.05, 0.115, 0.009, 0.012], "LDA": [0.0, 0.001, 0.075, -0.047, -0.017, -0.053, 0.073, 0.004, 0.007], "HSE06": [0.0, -0.005, 0.112, -0.083, -0.043, -0.085, 0.106, -0.011, -0.006]}}, "in_r²SCAN+rVV10": {"clean_wall_energy_mJ_per_m2": 368, "single_domain": {"lattice_Å": {"a": 5.251, "b": 5.039, "c": 5.063}, "change_of_polarisation_as_the_wall_passes_by_Berry_phases_µC_per_cm2": 107.8}, "deep_in_A": {"a vacancy of O": {"distances_of_the_nearest_counter_ions_from_the_empty_site_Å": [2.02, 2.14, 2.18, 3.2]}, "furthest_move_of_a_host_atom": "O, by 0.08 Å"}, "deep_in_B": {"a vacancy of O": {"distances_of_the_nearest_counter_ions_from_the_empty_site_Å": [2.01, 2.15, 2.16, 3.26]}, "furthest_move_of_a_host_atom": "O, by 0.07 Å"}, "at_the_lowest_of_the_wall's_places": {"a vacancy of O": {"distances_of_the_nearest_counter_ions_from_the_empty_site_Å": [1.98, 2.04, 2.22, 2.93]}, "furthest_move_of_a_host_atom": "O, by 0.08 Å"}}, "from_the_last_filled_level_to_the_first_empty_one_on_the_k-mesh_deep_in_A_deep_in_B_and_at_the_lowest_place_eV": {"r²SCAN+rVV10": [1.56, 1.52, 1.61], "HSE06": [2.13, 2.13, 2.24], "with_the_walls_and_no_defect": {"r²SCAN+rVV10": 4.5, "HSE06": 5.62}}, "structure_in_r²SCAN+rVV10": {"about": "The atoms within 3.9 Å of the defect at the lowest of the wall's places, in Å from it.", "atoms": ["Zr 1.003 0.785 1.510", "Hf -1.605 0.641 -1.076", "Zr 0.903 -1.710 -1.081", "O -0.356 -0.649 -2.389", "O 0.109 -2.525 0.534", "O 0.081 2.605 0.475", "O 2.478 -0.946 0.102", "O -2.495 -0.984 0.023", "O -0.343 1.958 -2.122", "O -0.345 -0.733 2.794", "Hf -1.569 -1.914 1.578", "O -2.433 1.601 0.483", "O 2.638 1.603 0.488", "O -0.341 1.801 2.749", "O 2.211 -0.420 -2.451", "O 2.193 -0.393 2.809", "Hf 3.412 0.645 -1.102", "Zr 0.934 0.939 -3.461", "O 2.200 2.233 -2.113", "O -2.854 -0.406 -2.445", "Zr 0.903 3.545 -1.093"]}, "run_times": ["r²SCAN+rVV10 relaxation of the unit cell in our DFT code, with starts or steps proposed by the learned potential PET-MAD, and its Berry phases (12 atoms): 55 s on 8 vCPUs (AMD EPYC).", "r²SCAN+rVV10 relaxations and elastic bands of a clean wall in our DFT code, with starts or steps proposed by the learned potential PET-MAD (108 atoms): 3,581 s on 8 vCPUs (AMD EPYC).", "r²SCAN+rVV10 single points in our DFT code, with a search for lower electronic states (108 atoms): 784 s on 8 vCPUs (AMD EPYC).", "r²SCAN+rVV10 relaxations and elastic bands of the clean wall in the defect's cell, in our DFT code, with starts or steps proposed by the learned potential PET-MAD (216 atoms): 1,965 s on 32 vCPUs (AMD EPYC).", "r²SCAN+rVV10 relaxations of the defect with the wall at one place, in our DFT code, with starts or steps proposed by the learned potential PET-MAD, 6 runs (215 atoms): 219 to 782 s each on 16 vCPUs (AMD EPYC).", "r²SCAN+rVV10 relaxations in our DFT code, where the defect's forms at the wall's places differed, from each other's: 5 s on 16 vCPUs (AMD EPYC).", "a search by the learned potential PET-MAD for forms of the defect with one anion moved far, and r²SCAN+rVV10 relaxations in our DFT code of any low ones, 6 runs (215 atoms): 293 to 1,285 s each on 16 vCPUs (AMD EPYC, Intel Xeon).", "r²SCAN+rVV10 elastic bands of one step of the wall, in our DFT code, with starts or steps proposed by the learned potential PET-MAD, 3 runs (215 atoms): 1,643 to 2,172 s each on 16 vCPUs (AMD EPYC).", "r²SCAN+rVV10 single points in our DFT code, with a search for lower electronic states, 2 runs (215 to 216 atoms): 1,004 to 9,910 s each on 16 vCPUs (AMD EPYC).", "r²SCAN relaxation of the unit cell in our DFT code, with starts or steps proposed by the learned potential PET-MAD, and its Berry phases (12 atoms): 61 s on 8 vCPUs (AMD EPYC).", "r²SCAN single points in our DFT code, with a search for lower electronic states, 2 runs (215 to 216 atoms): 987 to 2,335 s each on 16 vCPUs (AMD EPYC).", "PBEsol relaxation of the unit cell in our DFT code, with starts or steps proposed by the learned potential PET-MAD, and its Berry phases (12 atoms): 62 s on 8 vCPUs (AMD EPYC).", "PBEsol single points in our DFT code, with a search for lower electronic states, 2 runs (215 to 216 atoms): 329 to 518 s each on 16 vCPUs (AMD EPYC, Intel Xeon).", "LDA relaxation of the unit cell in our DFT code, with starts or steps proposed by the learned potential PET-MAD, and its Berry phases (12 atoms): 55 s on 8 vCPUs (AMD EPYC).", "LDA single points in our DFT code, with a search for lower electronic states, 2 runs (215 to 216 atoms): 239 to 479 s each on 16 vCPUs (AMD EPYC).", "HSE06 relaxation of the unit cell in our DFT code, with starts or steps proposed by the learned potential PET-MAD (12 atoms): 60 s on 8 vCPUs (AMD EPYC).", "HSE06 single points in our DFT code, with a search for lower electronic states, 2 runs (215 to 216 atoms): 147 to 244 s each on one H200."]}